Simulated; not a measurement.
{"formula": "NaLi2TlCl6", "space_group": "R3", "property": "Bader charges", "method": {"name": "r²SCAN, with Bader's analysis of the density", "program": "our DFT code", "known_error": "In our tests on over 100 crystals, our DFT code's and VASP's mean charges of an element differed by 0.01 e in the median, and by about 0.3 e at most, in perchlorates, where our DFT code's match a calculation with all the electrons."}, "notes": ["A Bader charge is not an oxidation state: in a salt it's usually smaller, and in an alloy it also counts how the atoms share the space.", "Our own script averages the atoms' charges, and gives any maximum of the density on a bond between two like atoms of a non-metal or metalloid to those atoms.", "The values leave out spin–orbit coupling.", "The remaining notes are on the crystal's structure and ground state.", "The gap of a halide in r²SCAN is typically 25 to 35% too narrow, by our tests."], "values": {"mean_charges_e": {"Na": 0.89, "Li": 0.92, "Tl": 1.41, "Cl": -0.69}, "mean_basin_volumes_Å3": {"Na": 9.2, "Li": 3.8, "Tl": 17.9, "Cl": 31.7}}, "structure": {"cell": {"a": 6.58, "c": 18.094}, "sites": [["Na", "3a", 0, 0, 0], ["Li", "3a", 0, 0, 0.2006], ["Li", "3a", 0, 0, 0.7025], ["Tl", "3a", 0, 0, 0.5094], ["Cl", "9b", 0.0156, 0.3437, 0.773], ["Cl", "9b", 0.0456, 0.7002, 0.2703]], "relaxed_in": "r²SCAN", "starting_structure": "a calculated one from the Alexandria database"}, "ground_state": {"method": "r²SCAN", "program": "our DFT code", "energy_above_hull_meV_per_atom": 10, "magnetic_order": "none"}, "run_times": {"this_property": ["Our DFT code, r²SCAN single point with Bader charges (10 atoms, 200 k-points): 20 s on 4 vCPUs (Intel Xeon)."]}}